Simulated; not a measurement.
{"formula": "LiSrScBr6", "space_group": "P-31c", "property": "effective masses", "method": {"name": "r²SCAN+rVV10 without spin–orbit coupling or phonons, as the bare bands' conductivity masses, averaged over each edge's carriers at 300 K", "program": "The DFT code and BoltzTraP2 26.3.1"}, "notes": ["A carrier's mass is the harmonic mean over directions.", "The distance to the next band is the least at one k-point, among the states within 0.1 eV of the edge.", "Coordinates of k are in the reciprocal axes of the conventional cell.", "The remaining notes are on the crystal's structure and ground state.", "The gap of a halide in r²SCAN+rVV10 is typically 25 to 35% too narrow, by our tests."], "caution": "Some of these results are doubtful; see the notes after them.", "structure": {"cell": {"a": 6.887, "c": 13.043}, "sites": [["Li", "2c", "1/3", "2/3", 0.25], ["Sr", "2b", 0, 0, 0], ["Sc", "2d", "2/3", "1/3", 0.25], ["Br", "12i", 0.0063, 0.365, 0.6335]], "relaxed_in": "r²SCAN+rVV10", "starting_structure": "a calculated one from the Alexandria database"}, "values": {"electron_mass_mₑ": 14, "electron_masses_by_direction_mₑ": {"in the ab plane": 12, "along c": 24}, "electron_density_of_states_mass_mₑ": 16, "effective_density_of_conduction_states_at_300_K_per_cm3": 1.6e+21, "conduction_bottom_at": "M", "distance_to_the_next_conduction_band_eV": 0.0, "hole_mass_mₑ": 3.1, "hole_masses_by_direction_mₑ": {"in the ab plane": 14, "along c": 1.2}, "hole_density_of_states_mass_mₑ": 8.7, "effective_density_of_valence_states_at_300_K_per_cm3": 6.4e+20, "valence_top_at": "near k = (0.17, 0, 0)", "distance_to_the_next_valence_band_eV": 0.0}, "ground_state": {"method": "r²SCAN+rVV10", "program": "dft", "energy_above_hull_meV_per_atom": 32, "magnetic_order": "none"}, "notes_on_the_results": {"notes": ["HSE06 puts the valence top at Γ, so the holes' masses may differ from these.", "With spin–orbit coupling the valence top is at Γ, so the holes' masses may differ from these."], "on_the_method": {"known_error": "We have no test on bands as narrow as its electrons' and holes', whose masses depend strongly on the functional, and whose real carriers often hop as small polarons."}}, "run_times": {"this_property": ["r²SCAN+rVV10 single point with band energies, 5 runs (18 atoms, 32 k-points): from 6 s (bands at 24 k-points) to 43 s (bands at 320 k-points) on 16 vCPUs, summing to 2.0 min.", "r²SCAN+rVV10 single point with band energies (18 atoms, 32 k-points, bands at 1 k-point): 12 s on 4 vCPUs (Intel Xeon).", "BoltzTraP2, band interpolation and Boltzmann transport (18 atoms, 16 bands, 349 irreducible k-points): 8 s on 4 vCPUs (AMD EPYC).", "Together these used 34 vCPU-minutes."]}}